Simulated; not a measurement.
{"formula": "MnPd4Au4", "space_group": "I4/mmm", "property": "orbital make-up of the electronic states", "method": {"name": "r²SCAN, with Löwdin's projections of the states", "program": "our DFT code", "known_error": "In our tests on 61 crystals, our DFT code and VASP agreed within 0.05 eV on a centre and 1 point on a share nine times in ten, but another choice of orbitals often changes a share by 10 to 60% of itself, and typically moves a centre by 0.1 eV, or by 0.3 for an early metal's d and 0.7 for a metal's p."}, "notes": ["Our DFT code projects the states on free atoms' orbitals, made orthogonal by Löwdin's method, and our own script averages over energy, so counts and shares are approximate.", "A shell's centre is the mean energy of the middle 80% of its filled states, over all its element's atoms, and its marks are the means around their 10% and 90% points. Its count includes its share of the bonds, so a formally empty shell has one too.", "Energies are from the Fermi level, and states are counted down to −12 eV. A shell may have gaps between its marks, so its centre is a mean and needn't be a level. Weight in a distant band can pull a mark far out, and the centre too.", "Densities of states are of both spins, and are converged to about 5%, except beside narrow peaks and in dips. Those at the Fermi level are averaged over about 0.1 eV, so beside a steep edge they take in its tail.", "The rest of the states lies in shells that aren't named, such as most elements' outer s, or in no orbital, as between the atoms. Most metals' empty p shells aren't projected on, so their neighbours' counts and shares take in part of that weight.", "These states are calculated without spin–orbit coupling, which would split Au 5d.", "The remaining notes are on the crystal's structure and ground state.", "r²SCAN can give a metal moments that are too large, or that the real one lacks, and can choose the wrong order."], "values": {"filled_shells": {"Mn 3d": {"electrons_per_atom": 5.4, "centre_eV": -3.27, "lower_mark_eV": -5.3, "upper_mark_eV": -1.5}, "Pd 4d": {"electrons_per_atom": 9.4, "centre_eV": -2.23, "lower_mark_eV": -4.7, "upper_mark_eV": -0.7}, "Au 5d": {"electrons_per_atom": 9.7, "centre_eV": -4.37, "lower_mark_eV": -6.0, "upper_mark_eV": -1.9}}, "states_at_the_fermi_level_per_eV_per_atom": 0.34, "mean_states_per_eV_per_atom_in_ranges_from_the_fermi_level": {"−1.5 to 0 eV": 1.29, "−0.3 to 0 eV": 0.46, "0 to 0.3 eV": 0.33, "0 to 1.5 eV": 0.3}, "shares_at_the_fermi_level_percent": {"Pd 4d": 46, "Au 5d": 13, "Mn 3d": 4, "the rest": 38}, "states_at_the_fermi_level_per_eV_per_atom_of_its_element": {"Mn 3d": 0.13, "Pd 4d": 0.34, "Au 5d": 0.095}}, "structure": {"cell": {"a": 8.438, "c": 4.049}, "sites": [["Mn", "2a", 0, 0, 0], ["Pd", "8i", 0.3322, 0, 0], ["Au", "8h", 0.3339, 0.3339, 0]], "relaxed_in": "r²SCAN", "starting_structure": "a calculated one from the Alexandria database"}, "ground_state": {"method": "r²SCAN", "program": "our DFT code", "energy_above_hull_meV_per_atom": 14, "magnetic_order": "ferromagnetic"}, "notes_on_the_results": {"notes": ["Within 1.5 eV of the Fermi level the density of states, per eV and atom and averaged over about 0.1 eV, is highest (1.76) at −1.20 eV. Within 1.5 eV of the Fermi level it is lowest (0.24) at +0.80 eV.", "The remaining notes are on the crystal's structure and ground state.", "Another structure of this formula, one from Alexandria in space group I4/mmm too but with its atoms arranged differently, lies 10 meV per atom below the crystal."]}, "run_times": {"this_property": ["Our DFT code, r²SCAN single point with density of states, 2 runs (9 atoms, 18×18×18 k-mesh for the density of states, spin-polarised): 1.7 min (10×10×10 k-mesh) and 2.0 min (15×15×15 k-mesh) on 16 vCPUs."]}}